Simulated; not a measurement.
{"formula": "NbFe6Al6", "space_group": "Immm", "property": "plasma frequency and Fermi velocity", "method": {"name": "r²SCAN", "program": "The DFT code and BoltzTraP2 26.3.1", "known_error": "In our tests on 28 metals, its plasma frequencies missed the measured ones by 13% in the median and were mostly too high, most of all in the magnets Fe and FeSn, at 1.7 and 2.6 times the measured."}, "notes": ["BoltzTraP2 interpolated the bands from 530 irreducible k-points. The sums over the Fermi surface are at 300 K, without spin–orbit coupling. The plasma frequency is Drude's, unscreened. All electrons are taken to have one mean free path λ, which isn't calculated. Correlations that make electrons heavier are left out.", "These are the figures of the magnetic order that is given, and can change much with that order.", "The remaining notes are on the crystal's structure and ground state.", "r²SCAN puts the magnetic metals Cr, Fe and Co too low in energy beside many of their compounds, so one that has been made can seem unstable, most of all where that element is among its competing phases.", "r²SCAN can give a metal moments that are too large, or that the real one lacks, and can choose the wrong order."], "caution": "The crystal's structure or ground state is in some doubt; see the notes after the results.", "structure": {"cell": {"a": 4.904, "b": 8.433, "c": 8.436}, "sites": [["Nb", "2a", 0, 0, 0], ["Fe", "4h", 0, 0.257, 0.5], ["Fe", "8k", 0.25, 0.25, 0.25], ["Al", "4g", 0, 0.3304, 0], ["Al", "4i", 0, 0, 0.3396], ["Al", "4j", 0.5, 0, 0.1757]], "relaxed_in": "r²SCAN", "starting_structure": "a calculated one from the Alexandria database"}, "values": {"plasma_frequency_eV": 2.81, "rms_fermi_velocity_1e5_m_per_s": 2.57, "resistivity_times_mean_free_path_1e-16_ohm_m2": 17.8, "lowest_plasma_frequency_eV": 2.5, "highest_plasma_frequency_eV": 3.26, "resistivity_times_mean_free_path_along_best_axis_1e-16_ohm_m2": 13.5, "resistivity_times_mean_free_path_along_worst_axis_1e-16_ohm_m2": 22.3, "spin_polarisation_of_current_percent": -3}, "ground_state": {"method": "r²SCAN", "program": "dft", "energy_above_hull_meV_per_atom": 33, "magnetic_order": "ferromagnetic", "kind_of_order_is_decided_in_this_method": false}, "notes_on_the_results": {"notes": ["The plasma frequency is 3.26 eV along b, 2.61 along c and 2.50 along a, with a root mean square of 2.81.", "The resistivity times λ is 13.5 × 10⁻¹⁶ Ω m² along b, 20.2 along c and 22.3 along a, with a harmonic mean of 17.8.", "The mean plasma frequency is 1.96 eV for the majority spin and 2.01 eV for the minority spin, which add in squares. In these sums the two spins have 0.35 and 0.26 states per eV and atom, with root-mean-square velocities of 2.38 and 2.81 × 10⁵ m/s. With one relaxation time, the current's spin polarisation is 3%, in favour of the minority spin.", "The remaining notes are on the crystal's structure and ground state.", "The magnetic order is undecided, since the lowest states are too close to rank with confidence."]}, "run_times": {"this_property": ["r²SCAN single point with band energies, 6 runs (13 atoms, 500 k-points, spin-polarised): from 24 s (bands at 265 k-points) to 39 s (bands at 320 k-points) on 16 vCPUs (AMD EPYC), summing to 3.0 min.", "BoltzTraP2, band interpolation and Boltzmann transport, 3 runs (13 atoms): from 5 s (12 bands, 89 irreducible k-points) to 6 s (13 bands, 530 irreducible k-points) on 4 vCPUs (AMD EPYC), summing to 16 s.", "Together these used 49 vCPU-minutes."]}}